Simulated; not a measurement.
{"formula": "K2PtH4", "space_group": "P4_2/mnm", "property": "effective masses", "method": {"name": "r²SCAN without spin–orbit coupling or phonons, as the bare bands' conductivity masses, averaged over each edge's carriers at 300 K", "program": "The DFT code and BoltzTraP2 26.3.1", "known_error": "We have no test on bands as narrow as its holes', whose masses depend strongly on the functional, and whose real carriers often hop as small polarons, while in our tests the electrons' masses of 12 semiconductors were 8% off HSE06's."}, "notes": ["A carrier's mass is the harmonic mean over directions.", "The distance to the next band is the least at one k-point, among the states within 0.1 eV of the edge.", "Spin–orbit coupling on its heavy atoms can change the masses markedly.", "Spin–orbit coupling splits a degenerate valence top, and can make the holes' density-of-states mass lighter.", "Values are capped at 50 mₑ. A heavier mass is only rough, and the interpolation's noise can make it far too light.", "Coordinates of k are in the reciprocal axes of the conventional cell.", "The remaining notes are on the crystal's structure and ground state.", "The gap in r²SCAN is typically 20 to 30% too narrow, by our tests.", "With spin–orbit coupling a gap in r²SCAN is usually too narrow, so it needn't be nearer the real one than the gap without."], "structure": {"cell": {"a": 5.583, "c": 8.107}, "sites": [["K", "4d", 0, 0.5, 0.25], ["Pt", "2a", 0, 0, 0], ["H", "4e", 0, 0, 0.2032], ["H", "4f", 0.2088, 0.2088, 0]], "relaxed_in": "r²SCAN", "starting_structure": "a calculated one from the Materials Project"}, "values": {"electron_mass_mₑ": 0.77, "electron_masses_by_direction_mₑ": {"in the ab plane": 0.74, "along c": 0.85}, "electron_density_of_states_mass_mₑ": 1.9, "effective_density_of_conduction_states_at_300_K_per_cm3": 6.6e+19, "conduction_bottom_at": "near k = (0.33, 0.33, 0)", "distance_to_the_next_conduction_band_eV": 0.24, "hole_mass_mₑ": 25, "hole_masses_by_direction_mₑ": {"in the ab plane": 18, "along c": "over 50"}, "hole_density_of_states_mass_mₑ": 26, "effective_density_of_valence_states_at_300_K_per_cm3": 3.3e+21, "valence_top_at": "A", "distance_to_the_next_valence_band_eV": 0.0}, "ground_state": {"method": "r²SCAN", "program": "dft", "energy_above_hull_meV_per_atom": 0, "magnetic_order": "none"}, "notes_on_the_results": {"notes": ["Holes, whose edge lies at A: 18.0 mₑ in the ab plane and 100 along c, with a harmonic mean of 24.9. Their density-of-states mass, with all bands and valleys, is 25.9 mₑ. Two bands meet at the edge."]}, "run_times": {"this_property": ["r²SCAN single point with band energies, 2 runs (14 atoms, 36 k-points): 8 s (bands at 1 k-point) and 12 s (bands at 32 k-points) on 4 vCPUs (AMD EPYC).", "r²SCAN single point with band energies, 5 runs (14 atoms, 36 k-points): from 8 s (bands at 157 k-points) to 11 s (bands at 248 k-points) on 16 vCPUs, summing to 47 s.", "BoltzTraP2, band interpolation and Boltzmann transport (14 atoms, 8 bands, 512 irreducible k-points): 17 s on 4 vCPUs (AMD EPYC).", "Together these used 15 vCPU-minutes."]}}